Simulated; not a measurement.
{"formula": "Sc2Pd9Sn", "space_group": "P4/mmm", "property": "Bader charges", "method": {"name": "r²SCAN, with Bader's analysis of the density", "program": "our DFT code", "known_error": "In our tests on over 100 crystals, our DFT code's and VASP's mean charges of an element differed by 0.01 e in the median, and by about 0.3 e at most, in perchlorates, where our DFT code's match a calculation with all the electrons."}, "notes": ["Sites are numbered by element in the order of the structure's list, and are given only where an element's atoms differ by 0.05 e or more.", "A Bader charge is not an oxidation state: in a salt it's usually smaller, and in an alloy it also counts how the atoms share the space.", "Our own script averages the atoms' charges, and gives any maximum of the density on a bond between two like atoms of a non-metal or metalloid to those atoms.", "Electrons between the atoms, as in an electride, count as an atom's unless the density has a maximum there.", "The values leave out spin–orbit coupling."], "structure": {"cell": {"a": 3.993, "c": 11.894}, "sites": [["Sc", "2g", 0, 0, 0.3345], ["Pd", "1c", 0.5, 0.5, 0], ["Pd", "2e", 0, 0.5, 0.5], ["Pd", "2h", 0.5, 0.5, 0.3333], ["Pd", "4i", 0, 0.5, 0.1676], ["Sn", "1a", 0, 0, 0]], "relaxed_in": "r²SCAN", "starting_structure": "a calculated one from the Alexandria database"}, "values": {"mean_charges_e": {"Sc": 1.67, "Pd": -0.47, "Sn": 0.88}, "charges_of_unlike_sites_e": {"Pd1": -0.31, "Pd2": -0.56, "Pd3": -0.54, "Pd4": -0.43}, "mean_basin_volumes_Å3": {"Sc": 9.9, "Pd": 17.2, "Sn": 15.4}}, "ground_state": {"method": "r²SCAN", "program": "our DFT code", "energy_above_hull_meV_per_atom": 0, "magnetic_order": "none"}, "run_times": {"this_property": ["Our DFT code, r²SCAN single point with Bader charges (12 atoms, 486 k-points): 38 s on 4 vCPUs (AMD EPYC)."]}}